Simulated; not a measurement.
{"formula": "CsLaGeI6", "space_group": "P312", "property": "electric field gradients and quadrupole couplings", "method": {"name": "r²SCAN+rVV10", "program": "dft", "known_error": "In our tests on 74 crystals, 83 quadrupole couplings of various elements lay typically 10% from the measured ones, and within 25% four times in five, though small ones can be far off."}, "notes": ["The gradients are for atoms at rest. Vzz is the tensor's principal value of largest size. A coupling is the size of eQVzz/h, for the isotope's tabulated quadrupole moment Q (Stone, IAEA, INDC(NDS)-0833, 2021).", "Spin–orbit coupling is left out, which can move the gradients at and beside I. In our tests it moved some heavy elements' by next to nothing, and Bi's in Bi₂Se₃ by over half.", "The remaining notes are on the crystal's structure and ground state.", "The gap of a halide in r²SCAN+rVV10 is typically 25 to 35% too narrow, by our tests.", "With spin–orbit coupling a gap in r²SCAN+rVV10 is usually too narrow, so it needn't be nearer the real one than the gap without."], "values": {"sites": {"Cs": {"Vzz_1e21_V_per_m2": -0.71, "asymmetry": 0.0, "isotope": "133Cs", "quadrupole_coupling_size_MHz": 0.059, "highest_NQR_line_MHz": 0.013}, "La": {"Vzz_1e21_V_per_m2": 0.32, "asymmetry": 0.0, "isotope": "139La", "quadrupole_coupling_size_MHz": 1.58, "highest_NQR_line_MHz": 0.338}, "Ge": {"Vzz_1e21_V_per_m2": -1.0, "asymmetry": 0.0, "isotope": "73Ge", "quadrupole_coupling_size_MHz": 4.76, "highest_NQR_line_MHz": 0.793}, "I": {"Vzz_1e21_V_per_m2": 19.9, "asymmetry": 0.69, "Vzz_axis": "towards a neighbouring Ge", "isotope": "127I", "quadrupole_coupling_size_MHz": 331, "highest_NQR_line_MHz": 92.1}}}, "structure": {"cell": {"a": 8.039, "c": 7.888}, "sites": [["Cs", "1a", 0, 0, 0], ["La", "1d", "1/3", "2/3", 0.5], ["Ge", "1f", "2/3", "1/3", 0.5], ["I", "6l", 0.3902, 0.0155, 0.7286]], "relaxed_in": "r²SCAN+rVV10", "starting_structure": "a calculated one from the Alexandria database"}, "ground_state": {"method": "r²SCAN+rVV10", "program": "dft", "energy_above_hull_meV_per_atom": 74, "magnetic_order": "none"}, "notes_on_the_results": {"notes": ["By Löwdin's projections, I's p orbital along the axis of Vzz holds 1.65 electrons, and the two across it 1.81 each on average. These counts move charge from anions to cations, so they compare only between sites with like neighbours, and to about 0.03 electron. In our tests an imbalance of under 0.2 electron followed the gradient poorly."]}, "run_times": {"this_property": ["r²SCAN+rVV10 single point with electric field gradients (9 atoms, 5×5×5 k-mesh): 59 s on 4 vCPUs (Intel Xeon).", "r²SCAN+rVV10 single point (9 atoms, 5×5×5 k-mesh): 67 s on 4 vCPUs (Intel Xeon).", "Together these used 8.4 vCPU-minutes."]}}